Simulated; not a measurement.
{"film": "amorphous In–Ga–Zn oxide (In:Ga:Zn = 1:4:1)", "defect": "one added H", "method": "Plane-wave PAW DFT in VASP 6.6.1, with the potentials In_d, Ga_d_GW, Zn, O and H, at 450 eV, in a periodic amorphous cell of about 72 metal atoms, made self-consistent at the one k-point (¼, ¼, ¼). Each run begins with a rough one in PBEsol, which in a charged cell gives a BRMIX warning, as it starts from neutral atoms. Every run is a single point at a structure that r²SCAN relaxed in our DFT code, in a cell that a learned potential had quenched. A defect's structure is a minimum from a search about one site. It needn't be the lowest there, nor its charge the stable one. The cell has one defect for about 100 O, and a uniform background cancels any charge. Its O are matched to the perfect film's by the least movement, which also names any vacant site, and a distance from the defect is from the nearest of that site and its H. r²SCAN and LAK are meta-GGAs, and HSE06 is a screened hybrid. A quadrupole coupling, as NMR sees it, is C_Q = eQV_zz/h, where V_zz is the largest principal value in size of the electric field gradient at the nucleus, with the atoms at rest and no spin. η is that tensor's asymmetry, from 0 to 1, and near 1 the sign of C_Q means little. Q is 2.85783 for ²H, −25.58 for ¹⁷O, 772 for ¹¹⁵In, 107 for ⁷¹Ga and 122 for ⁶⁷Zn, in mb (Pyykkö, Mol. Phys. 116, 1328, 2018), the last good to 8%. The cores are frozen, so their polarisation is left out. The atoms described are any H, any hydroxyl's O, the nearest metal to any H on metal and, where electrons are trapped, the nearby metal or pair of metals whose spheres gain most s electrons in r²SCAN. Beside an H, those must also match the metals that hold the electrons in our DFT code. If that leaves no O or no metal, the most changed one is added, which is that within 4 Å whose 1s level the defect moves most, up or down. In, Ga and Zn count as bonded to O within 2.65, 2.35 and 2.5 Å, and to H within 2.45, 2.2 and 2.25, and H to O within 1.3.", "film's_making": "The film is modelled by 8 cubic, periodic and stoichiometric cells of 174 atoms, with no surface and no hydrogen of their own. A learned potential cooled each from a melt, at 10 K/ps from 1,900 to 700 K, at no pressure. r²SCAN relaxed the cells to zero pressure, though a cube keeps a shear stress of about 1 GPa, and aged them: it put a vacancy (neutral, and +2) or a proton at each O, or a hydride beside each metal atom, relaxed, undid that and relaxed again, and kept any form that was over 0.04 eV lower with no O–O or metal–metal bond. A wider search can still find lower ones. A sputtered or ALD film isn't made so, and its structure may differ.", "known_errors": "Against PySCF's r²SCAN with all electrons in 11 small molecules, the gradients at In, Ga and Zn were on average 10 to 12% too small with the usual potentials, and 2 to 4% with semicore ones, which free the next s and p shells. With either they were about 4% too small at O, and 3% too large at H. In four cells of amorphous InGaZnO₄, semicore potentials raised In's by 10%, Ga's by 9% and Zn's by 4%. No value here is corrected for that. In five defects' cells with the usual potentials, a cutoff of 600 eV or four k-points moved an element's in r²SCAN by under 1% on average. No larger cell was tried, and no second code has repeated a film.", "lab_check": "Against seven measured couplings of Zn, Ga and O in crystalline oxides and hydroxides, r²SCAN's median miss was 20%, which misses our bar of 15%, LAK's 20% and HSE06's 18%. r²SCAN's were 20 to 26% too small at three Ga, 43% at the one Zn, and up to 17% too large at three O. With semicore potentials, which we tried afterwards, its median miss was 18%. We found none at In or H, or in a film.", "series": "Quadrupole couplings: added H atoms in amorphous In–Ga–Zn oxide (In:Ga:Zn = 1:4:1)", "cell": {"name": "cell 1, site 158", "atoms_with_no_defect": "In12 Ga48 Zn12 O102", "side_Å": 12.91, "film's_density_g/cm³": 5.53}, "charge": "+1", "hydrogen_is": "a hydroxyl", "atoms_within_4_Å_of_the_defect_or_described_below,_by_their_numbers_in_this_cell,_xyz_in_Å": "H 174: 0.00 0.00 0.00; O 173: 0.38 -0.57 -0.70; O 158: -0.37 1.89 0.74; Ga 16: 1.32 0.62 -2.04; Ga 13: 2.03 -1.49 -0.15; O 110: -2.47 -0.01 -0.57; Ga 49: -1.61 -0.66 -2.10; Ga 55: -2.09 1.76 -0.04; Ga 25: 1.34 2.46 0.36; O 160: -0.48 0.69 -2.80; O 163: 2.81 0.11 -0.91; O 96: 2.20 -1.06 1.75; O 141: 1.41 2.43 -1.50; O 76: 0.50 -3.24 0.29; O 115: -2.54 1.04 1.90; Ga 51: 2.02 0.44 2.74; O 83: 0.33 0.40 3.46; O 146: 2.47 1.86 1.68; O 87: -1.51 -2.50 -2.00; In 1: -0.97 1.94 2.98; In 7: -3.41 -0.78 1.27; O 154: 2.25 -2.32 -1.91; Ga 58: -0.82 -3.37 1.62; O 113: -2.26 2.60 -1.78; O 74: -2.52 -2.76 1.29; Ga 41: -0.32 -3.71 -1.36", "nuclei": [{"nucleus": "²H of atom 174", "is": "a hydroxyl's H", "neighbours_(and_how_many_O_each_metal_has)": "nearest O at 0.976 and 2.06 Å; its O has Ga at 1.97 Å (5 O), Ga at 2.03 Å (5 O)", "C_Q_MHz": {"r²SCAN": 0.264, "LAK": 0.264, "HSE06": 0.265}, "η": {"r²SCAN": 0.03, "LAK": 0.04, "HSE06": 0.03}}, {"nucleus": "¹⁷O of atom 173", "is": "a hydroxyl's O", "neighbours_(and_how_many_O_each_metal_has)": "Ga at 1.97 Å (5 O), Ga at 2.03 Å (5 O); H at 0.976 Å", "from_the_defect_Å": 0.98, "in_the_perfect_film": "Ga at 1.88 Å (5 O), Ga at 1.91 Å (6 O), Ga at 2.02 Å (5 O)", "moved_from_there_Å": 0.27, "in_the_perfect_film_in_r²SCAN": {"C_Q_MHz": 4.5, "η": 0.46}, "C_Q_MHz": {"r²SCAN": -5.98, "LAK": -6.25, "HSE06": -5.98}, "η": {"r²SCAN": 0.5, "LAK": 0.45, "HSE06": 0.51}}, {"nucleus": "⁷¹Ga of atom 16", "is": "the most changed metal within 4 Å", "neighbours": "O at 1.84, 1.90, 1.94, 1.96 and 2.03 Å; nearest metal Ga at 2.92 Å", "from_the_defect_Å": 2.51, "in_the_perfect_film": "O at 1.86, 1.88, 1.92, 1.98 and 1.98 Å; nearest metal Ga at 2.82 Å", "moved_from_there_Å": 0.05, "in_the_perfect_film_in_r²SCAN": {"C_Q_MHz": -19.1, "η": 0.86}, "C_Q_MHz": {"r²SCAN": 16.4, "LAK": 16.5, "HSE06": 16.9}, "η": {"r²SCAN": 0.09, "LAK": 0.08, "HSE06": 0.09}}], "other_atoms_within_4_Å": {"columns": "the atom (and its neighbours), its distance from the defect in Å, C_Q in MHz in the perfect film in r²SCAN, the same here in r²SCAN, LAK and HSE06, and η here in r²SCAN", "rows": ["O 158 (InGa2) 2.06 5.26 -4.57 -4.30 -4.73 0.72", "Ga 13 (5 O, was 6 O) 2.52 -13.5 16.7 16.9 17.1 0.25", "O 110 (InGa2) 2.53 5.88 5.60 5.16 5.84 0.31", "Ga 49 (4 O, was 5 O) 2.73 -13.9 21.2 21.4 21.8 0.36", "Ga 55 (5 O) 2.73 14.7 11.9 11.8 12.2 0.59", "Ga 25 (4 O) 2.83 19.5 20.4 20.4 21.0 0.52", "O 160 (Ga3) 2.92 4.90 5.82 5.48 6.01 0.24", "O 163 (Ga3) 2.95 4.16 4.45 4.18 4.61 0.59", "O 96 (InGa2) 3.00 5.64 5.56 5.18 5.78 0.59", "O 141 (Ga3) 3.18 5.79 5.81 5.40 6.05 0.74", "O 76 (InGa2, was InGa3) 3.30 3.58 3.72 3.55 3.83 0.70", "O 115 (In2Ga2) 3.34 2.33 2.00 1.88 2.11 0.90", "Ga 51 (4 O) 3.43 18.4 16.8 16.7 17.3 0.24", "O 83 (InGa2) 3.50 4.90 4.85 4.49 5.08 0.56", "O 146 (Ga2Zn) 3.52 5.69 5.61 5.31 5.73 0.35", "O 87 (InGa2) 3.54 5.10 5.57 5.15 5.82 0.47", "In 1 (6 O) 3.69 213 242 241 251 0.34", "In 7 (6 O) 3.72 -242 -246 -243 -259 0.85", "O 154 (Ga3) 3.75 4.12 4.60 4.38 4.77 0.19", "Ga 58 (4 O) 3.83 8.4 8.5 8.6 8.8 0.48", "O 113 (InGa2) 3.87 5.30 5.22 4.71 5.52 0.26", "O 74 (InGa2) 3.95 5.41 5.41 5.08 5.61 0.30", "Ga 41 (4 O) 3.97 15.5 14.7 14.7 15.1 0.52"]}, "run_times": ["r²SCAN ground state, with core levels and field gradients, in VASP, 2 runs (174 to 175 atoms): 453 to 912 s each on 16 vCPUs (AMD EPYC, Intel Xeon).", "LAK ground state, with core levels and field gradients, in VASP (175 atoms): 1,061 s on 16 vCPUs (AMD EPYC).", "HSE06 ground state, with core levels and field gradients, in VASP (175 atoms): 3,393 s on 16 vCPUs (AMD EPYC)."]}